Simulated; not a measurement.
{"formula": "MnSe", "space_group": "Fm-3m", "property": "phonon spectrum", "method": {"name": "harmonic phonons by finite displacements in r²SCAN", "program": "The DFT code for the forces and phonopy 4.13 for the interpolation, with our own scripts for the force constants and sums", "known_error": "In our tests of r²SCAN on magnetic insulators, mostly with a U, the highest optical frequency at Γ, without any longitudinal shift, was typically 1% from the measured one and at worst 35% (17 crystals), and the entropy, which lacks the spins' part, up to 22% too low (4)."}, "notes": ["The force constants are from frozen waves at 13 distinct wavevectors, on a superlattice that is at least 15 Å across.", "Its magnetic state has less symmetry than its space group, as has any distortion that comes with it, which can split modes, and where it makes two kinds of one named point, the softer is listed.", "The LO–TO splitting is from Born charges and ε∞ found by perturbation theory with PBEsol+U, on the crystal as relaxed in PBEsol+U, with a U of 3.9 eV on Mn, so the longitudinal modes and the highest frequency are less sure than the rest.", "The optical frequencies at Γ are without the shift of the longitudinal modes.", "The sums over the modes are given whether or not the crystal survives to each temperature, and leave out anharmonicity, thermal expansion and the spins' part.", "An instability between the calculated wavevectors could be missed, as could a weak one to a uniform strain.", "The Debye temperature is that of a Debye spectrum with the same mean frequency, and can lie far from the usual one, which rests on the sound waves.", "The dispersion's lines are in the reciprocal axes of the conventional cell, and run from Γ up to the wave that doubles the primitive cell. A point with * is interpolated, which is least sure for the lowest branches, and can make a real mode imaginary. At ζ = 0 the longitudinal modes have their shift for that direction. The moments make some equivalent directions unlike. Each line is only one of those, and its indices don't say which.", "The remaining notes are on the crystal's structure and ground state.", "A real form can lie above another if it is made at high pressure or temperature. DFT can also misrank two forms, as r²SCAN puts rutile above anatase, and hcp Co above bcc.", "The competing phase MnSe in space group F-43m has its ions in tetrahedra, and isn't the usual form, which is rock salt.", "r²SCAN can choose the wrong magnetic order, or give one to a crystal that really has none."], "caution": "The crystal's structure or ground state is in some doubt; see the notes after the results.", "values": {"has_imaginary_modes": false, "highest_frequency_cm-1": 231, "optical_frequencies_at_gamma_cm-1": [124, 124, 151], "highest_longitudinal_frequency_at_gamma_cm-1": 231, "frequencies_at_zone_boundary_cm-1": {"X": [51, 61, 91, 145, 162, 181], "L": [95, 95, 112, 112, 179, 194]}, "dispersion_cm-1": {"(ζ, 0, 0)": {"ζ = 0": [0, 0, 0, 124, 141, 221], "ζ = 1/4*": [37, 38, 73, 128, 145, 209], "ζ = 1/2": [57, 57, 130, 134, 152, 172], "ζ = 3/4*": [58, 59, 116, 142, 158, 169], "ζ = 1": [51, 61, 91, 145, 162, 181]}, "(ζ, ζ, 0)": {"ζ = 0": [0, 0, 0, 124, 132, 227], "ζ = 1/4*": [55, 60, 95, 117, 139, 212], "ζ = 1/2": [79, 99, 113, 151, 157, 178], "ζ = 3/4*": [81, 83, 119, 133, 169, 175], "ζ = 1": [51, 61, 91, 145, 162, 181]}, "(ζ, ζ, ζ)": {"ζ = 0": [0, 0, 0, 124, 148, 217], "ζ = 1/8*": [35, 37, 63, 124, 144, 217], "ζ = 1/4": [66, 67, 116, 123, 135, 216], "ζ = 3/8*": [90, 90, 120, 124, 156, 211], "ζ = 1/2": [100, 102, 116, 117, 177, 203]}}, "density_of_states": {"bin_width_cm-1": 20, "percent_of_modes": [0, 1, 3, 12, 15, 15, 15, 16, 16, 5, 3, 0]}, "mean_frequency_cm-1": 126, "mean_frequency_by_element_cm-1": {"Mn": 123, "Se": 129}, "debye_temperature_of_the_mean_frequency_K": 242, "widest_gap_cm-1": 0, "zero_point_energy_meV_per_atom": 23.4, "vibrational_free_energy_meV_per_atom": {"50 K": 23, "100 K": 18, "200 K": -6, "298 K": -42, "600 K": -194, "1000 K": -456}, "vibrational_entropy_J_per_K_mol_atoms": {"50 K": 4.7, "100 K": 14.9, "200 K": 29.8, "298 K": 39.2, "600 K": 56.3, "1000 K": 69.0}, "isochoric_heat_capacity_J_per_K_mol_atoms": {"50 K": 10.0, "100 K": 18.9, "200 K": 23.2, "298 K": 24.1, "600 K": 24.7, "1000 K": 24.9}, "isochoric_specific_heat_at_298_K_J_per_g_K": 0.36, "mean_on_site_force_constant_N_per_m": {"Mn": 55, "Se": 84}, "rms_displacement_along_one_axis_at_298_K_Å": {"Mn": 0.115, "Se": 0.093}, "rms_displacement_along_one_axis_at_0_K_Å": {"Mn": 0.053, "Se": 0.043}}, "measured": ["The measured heat capacity is 25.5 J/(K·mol of atoms), at 298 K (quoted by the CRC Handbook of Chemistry and Physics, 2000).", "The measured standard entropy is 45.4 J/(K·mol of atoms), at 298 K (quoted by the CRC Handbook of Chemistry and Physics, 2000).", "A measured heat capacity is at constant pressure, and so tends to lie above one at constant volume. It also includes any share of the spins and of the conduction electrons.", "A measured entropy includes any share of the spins and of the conduction electrons, and what expansion adds, which a value at a fixed volume leaves out.", "Measured: Debye temperature 360 K (cubic).", "Measured: heat capacity 51 J/(mol K), or 25.5 J/(K·mol of atoms) (298.15 K, evaluated compilation).", "Measured: heat capacity 12.2 cal/(mol K) (287 K, calorimetry).", "Measured: heat capacity 51 J/(mol K) (298.15 K, evaluated compilation).", "Measured: standard entropy 90.8 J/(mol K) (298.15 K, evaluated compilation).", "Measured: standard entropy 90.8 J/(mol K) (α, 298.15 K)."], "structure": {"cell": {"a": 5.423}, "sites": [["Mn", "4a", 0, 0, 0], ["Se", "4b", 0.5, 0.5, 0.5]], "relaxed_in": "r²SCAN", "starting_structure": "a measured one from the Crystallography Open Database"}, "ground_state": {"method": "r²SCAN", "program": "dft", "energy_above_hull_meV_per_atom": 40, "magnetic_order": "antiferromagnetic"}, "notes_on_the_results": {"notes": ["The zone's boundary is listed only where a wave doubles the cell. The softest mode there has 66% of its kinetic energy on Mn and 34% on Se. Mn moves furthest.", "The spectrum has no gap wider than 6 cm⁻¹.", "The forces are those of its calculated antiferromagnetic order at 0 K.", "The remaining notes are on the crystal's structure and ground state.", "The crystal lies 40 meV per atom above another structure of this formula, a measured one (COD 1010117) in space group F-43m.", "Without a U, the gap in r²SCAN of a compound with moments on an open d shell can be several times too narrow."]}, "run_times": {"this_property": ["r²SCAN single point, 6 runs (4 atoms, 256 k-points, spin-polarised): 10 to 28 s each on 4 vCPUs (AMD EPYC), summing to 2.0 min.", "r²SCAN single point, 24 runs (spin-polarised): from 7 s (8 atoms, 128 k-points) to 26 s (16 atoms, 64 k-points) on 16 vCPUs (AMD EPYC), summing to 7.3 min.", "PBEsol+U single point, 2 runs (4 atoms, spin-polarised): 5 s (108 k-points) and 9 s (500 k-points) on 4 vCPUs (AMD EPYC).", "PBEsol+U relaxation (4 atoms, 108 k-points, spin-polarised, 4 steps): 7 s on 4 vCPUs (AMD EPYC).", "PBEsol+U single point with band energies, 2 runs (4 atoms, 500 k-points, spin-polarised): 7 s (bands at 8 k-points) and 9 s (bands at 99 k-points) on 4 vCPUs (AMD EPYC).", "PBEsol+U DFPT permittivity and Born charges with their ground state (4 atoms, 196 k-points, 256-point k-mesh for the field's response in a reduced basis, 4,224-point k-mesh for the sum of the electric susceptibility, spin-polarised): 5.8 min on 4 vCPUs (AMD EPYC).", "phonopy, phonon spectrum and thermal properties from given force constants (2 atoms): 2 s on 4 vCPUs (AMD EPYC).", "phonopy, phonon density of states from given force constants (2 atoms): 2 s on 4 vCPUs (AMD EPYC).", "phonopy, phonon dispersion from given force constants (2 atoms): 2 s on 4 vCPUs (AMD EPYC).", "Together these used 2.5 vCPU-hours."]}}